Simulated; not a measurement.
{"fragment": "O2", "formula": "O2", "face": "RhAl(110)", "about": "Part of a network of reactions for the thermal atomic layer deposition of RhAl on itself. The slab was cut from the crystal at rev-vdW-DF2's lattice (a = 2.990 Å), and is 6.4 Å thick, with its lowest 50% of atoms held and Al and Rh outermost. In rev-vdW-DF2 it had the lowest surface energy of 8 endings of 5 low-index faces that aren't polar, each in its smallest cell, at chemical potentials midway between those of the film's equilibria with its two neighbouring solids. In rev-vdW-DF2's tests of this slab with Cl, CO and an adatom, a finer k-mesh than the energies' moved an energy of adsorption by up to 0.04 eV (2.3%), a wider cell (where the site was the same) by 0.009 eV (0.5%), and more held layers by 0.06 eV (3.7%), where the percentages are of those energies' mean size.", "method": "Plane-wave PAW DFT. rev-vdW-DF2 made the structures and vibrations, from starts that learned potentials proposed, and r²SCAN+rVV10, optB88-vdW and RPBE are single points on those structures. optB88-vdW is close kin to rev-vdW-DF2, so their agreement shows little, and RPBE has no dispersion, so it binds large fragments too weakly. A star marks what is adsorbed. Each fragment is alone in its cell on a clean face, where a film that grows is crowded and rough. Energies are electronic, with no zero-point energy unless they say so. The slab is Al32Rh32, with its lowest 32 atoms held, in a cell of 1.01 nm² by 22.5 Å, with a dipole correction. Its k-mesh is 2×2 shifted for structures and 3×3 for energies, which are extrapolated from a Gaussian smearing of 0.2 eV. Each energy had a search for lower electronic states. rev-vdW-DF2's also tested for a magnet, and the other methods have spin only where it found one. Free molecules and solids were relaxed in rev-vdW-DF2 too, in cells and meshes of their own, and each method has one cutoff for them and the slab. Atoms count as bonded within 1.22 times the sum of their covalent radii plus 0.1 Å, and hollows of different stacking aren't told apart. Wavenumbers are with the slab held still, so by the reduced mass the stretch of a bond to one of its atoms is too low, by up to about half where that atom is much the lighter.", "search": "The learned potential PET-MAD relaxed 40 starts, which were made by bringing the free molecule down onto the face, and as that could put its centre on the slab, 24 more that were docked. It then tried 16 changes to the lowest. Another learned potential relaxed 48 more starts. DFT relaxed 4 of the proposed structures.", "known_errors": ["Against 9 binding energies of H, O and small molecules on Ru, Rh and Ir, derived from measurements, the mean absolute error was 0.33 eV (29% of the mean size) in rev-vdW-DF2, 0.49 (43%) in r²SCAN+rVV10, 0.33 (29%) in optB88-vdW and 0.29 (25%) in RPBE. In rev-vdW-DF2, all of them were too strong. RPBE's error is mostly that of NH₃ and two alkanes, which it binds too weakly or not at all. In rev-vdW-DF2, 7 differences between them of over 0.2 eV (0.61 on average) were 25% off, and 100% had the right sign. So rev-vdW-DF2 missed our pass mark (0.2 eV and 25%, with differences under 50% off and 85% right in sign). Trends between faces are barely tested. No measured case had a halogen, a precursor or a large ligand, or was on Mo or a compound.", "A random 75 early fragments were searched again, about three times as hard and from another seed. In rev-vdW-DF2 that found a state over 0.1 eV lower (3% of a mean formation energy) in 6 of them, by at most 0.8 eV. The larger ones among them had had about 50 to 65 starts on PET-MAD, where later ones have 112."], "first_starts_that_became_something_else_on_PET-MAD": {"2 O*": 37}, "adsorption_energy_eV": {"reaction": "O2(g) → O2*", "unpaired_electrons_in_the_gas": 2, "rev-vdW-DF2": -1.52, "r²SCAN+rVV10": -1.34, "optB88-vdW": -1.65, "RPBE": -0.7, "range": "0.95 eV, 73% of their mean size (0.31 eV without RPBE)", "signs": "agree"}, "formation_energy_eV": {"reaction": "2 H2O(g) → O2* + 2 H2(g)", "rev-vdW-DF2": 3.33, "r²SCAN+rVV10": 3.62, "optB88-vdW": 3.12, "RPBE": 4.02, "range": "0.90 eV, 26% of their mean size (0.50 eV without RPBE)", "signs": "agree"}, "desorption": {"about": "Whole, by detailed balance with an ideal gas, assuming that every collision sticks with no barrier, on 15 sites a nm². It may react sooner. The adsorbate's atoms vibrate harmonically on a rigid slab, with imaginary modes and those under 50 cm⁻¹ raised to that, which understates the entropy of what is loosely bound.", "°C": [200, 300, 400], "rev-vdW-DF2_zero_point_change_on_adsorbing_eV": 0.03, "free_energy_of_adsorption_at_10_Pa_eV": {"rev-vdW-DF2": [-0.31, -0.07, 0.18], "r²SCAN+rVV10": [-0.14, 0.11, 0.36], "optB88-vdW": [-0.44, -0.2, 0.05], "RPBE": [0.51, 0.75, 1.0]}, "log10_rate_constant_per_s": {"rev-vdW-DF2": [0.8, 3.5, 5.4], "r²SCAN+rVV10": [2.7, 5.1, 6.7], "optB88-vdW": [-0.6, 2.4, 4.4], "RPBE": [9.6, 10.7, 11.6], "range": [10.2, 8.3, 7.2], "range_without_RPBE": [3.3, 2.7, 2.3]}}, "in_rev-vdW-DF2": {"bonded": "O to 1 Al and 1 Rh (×2)", "bonds_to_the_slab_Å": {"O1–Al(s)": [1.98], "O1–Rh(s)": [2.17], "O2–Al(s)": [1.98], "O2–Rh(s)": [2.17]}, "own_bonds_Å": {"O1–O2": 1.57}, "bader_charge_e": -1.43, "bader_charges_e": {"O1": -0.72, "O2": -0.72}, "work_function_eV": {"clean": 5.05, "with_it": 5.26}, "d_band_centre_of_the_bonded_atoms_when_clean_eV": -1.61, "largest_move_of_a_slab_atom_Å": 0.3, "wavenumbers_cm-1": "180 229 323 362 388 477", "poses_and_their_eV_above_it_on_the_structures_mesh": [["O to 1 Al; O to 1 Al and 2 Rh", 0.0], ["O to 1 Al and 1 Rh (×2)", 0.0]], "structure_Å": "O1 0.00 0.00 1.52; O2 1.56 0.16 1.53; Al(s) -0.91 1.26 0.29; Rh(s) -0.06 -1.22 -0.26; Al(s) 2.47 -1.09 0.29; Rh(s) 1.63 1.39 -0.26"}, "doubts": ["Some of these results are doubtful; see the notes after them."], "notes_on_the_results": {"doubts": ["In DFT 2 of its 4 starts didn't stay whole, and the lowest of those became 2 O*, so this minimum may be a high and short-lived one, whose energy is no guide to how strongly the face binds it."]}, "run_times": ["a search for a fragment's poses with the learned potential PET-MAD (66 atoms): 146 s on 16 vCPUs (AMD EPYC).", "relaxations with a learned potential, and not DFT (66 atoms): 8 s on one shared H100.", "rev-vdW-DF2 relaxation of a slab, 5 runs (64 to 66 atoms): 21 to 90 s each on 16 vCPUs (AMD EPYC).", "rev-vdW-DF2 single point on a slab, with a search for lower electronic states, 4 runs (64 to 66 atoms): 12 to 164 s each on 16 vCPUs (AMD EPYC).", "r²SCAN+rVV10 single point on a slab, with a search for lower electronic states, 2 runs (64 to 66 atoms): 55 to 67 s each on 16 vCPUs (AMD EPYC).", "optB88-vdW single point on a slab, with a search for lower electronic states, 2 runs (64 to 66 atoms): 19 to 31 s each on 16 vCPUs (AMD EPYC).", "RPBE single point on a slab, with a search for lower electronic states, 2 runs (64 to 66 atoms): 16 to 23 s each on 16 vCPUs (AMD EPYC).", "rev-vdW-DF2 force constants of an adsorbate by finite differences in the DFT code (66 atoms): 80 s on 16 vCPUs (AMD EPYC)."]}